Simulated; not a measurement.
{"material": "Zr₃Cu₄Si₂ on GaP(001)", "family": "metallic compounds on III–V and II–VI semiconductors", "design": {"semiconductor": "GaP", "face": "(001)", "contact": "Zr3Cu4Si2"}, "name": "Zr₃Cu₄Si₂ on GaP(001)", "semiconductor": "GaP", "semiconductor_face": "(001)", "contact": "Zr3Cu4Si2", "contact_structure": "relaxed from COD 1539121", "contact_space_group": "P-62m", "spin": "none, so any magnetic order is left out", "terminating_element": null, "segregated_element": null, "method": "Periodic cells of alternating semiconductor and contact, each with two interfaces and its own orientation of the contact, which takes the strain. The learned potential PET-MAD chose each cell's endings and arrangement. Our DFT code then relaxed all but the semiconductor's middle in r²SCAN (PAW, 480 eV). A barrier joins r²SCAN's Fermi level to the bulk's HSE06 band edges through the electrostatic potential in that middle, with spin–orbit coupling in the valence edge. It and the interface energy are means of the cell's two interfaces. The interface energy is against the bulk semiconductor and the strained contact, whose strain energy is the learned potential's, at the chemical potentials given, which are in the middle of any range that is left free, and against the pure element for any added atoms. That with no reservoir has each cell at the potentials that favour it least, of those that the two crystals allow. A relaxation has settled once its forces are under 0.12 eV/Å and the next step promises under 0.03 eV, or once they are under 0.35 eV/Å and two steps have gained under 0.03 eV.", "check_against_measurements": {"summary": "This method failed its comparison with measurements on such contacts. Against 47 published barriers of cleanly laid contacts on III–V crystals, nearly all pure metals and two on an antimony-covered face, it was 0.30 eV off (root mean square), and 0.19 eV too low on average. The difference between two contacts on one crystal was 0.22 eV off, which is worse than the 0.17 eV of predicting none, though the difference between two semiconductors under one metal did beat that. These compounds, the ordered alloys and interface energies are unchecked. So these values are this method's, and aren't known to be a real contact's.", "properties": {}}, "notes": ["every interface is clean and at 0 K; the search lets the outer 3 to 4 Å of each crystal mix, which for a reactive metal can take up most or all of the contact, as that may be only 11 Å thick", "the search is short and can miss the lowest arrangement, and the barriers have no image lowering or band bending", "the k-mesh is shifted to leave out the zone's centre, so states at a band's very edge aren't sampled; a negative barrier means that the Fermi level lies in the band, and its size is rough", "VASP supplied the band edges' small steps from the k-mesh to the true extrema, and the spin–orbit shift"], "caution": "Some of these results are doubtful; see the notes after them.", "electron_barrier_eV": 0.98, "hole_barrier_eV": 1.26, "hse06_band_gap_eV": 2.23, "interface_energy_J_per_m2": 0.03, "interface_energy_with_no_reservoir_J_per_m2": 1.01, "values_are": "means over the cells", "cells_without_a_result": 0, "barrier_standard_error_eV": 0.1, "barrier_standard_error_is": "from the 0.14 eV by which such a contact's cells usually scatter", "chemical_potentials_against_the_elements_eV": {"Ga": -0.53, "P": -0.53, "Zr": -0.57, "Cu": -0.42, "Si": -0.85}, "cells": [{"contact_face": "(11-20)", "contact_strains_percent": [5.4, -3.4], "area_angstrom2": 89.1, "formula": "Cu34Ga54P60Si16Zr32", "electron_barrier_eV": 0.94, "hole_barrier_eV": 1.29, "interface_energy_J_per_m2": -0.06, "rough_electron_barriers_at_the_semiconductors_upper_and_lower_faces_from_the_field_in_its_middle_eV": [0.78, 1.11], "k_mesh": [4, 2, 1], "largest_force_eV_per_angstrom": 0.037, "relaxation_settled": true, "thickest_mixed_layer_angstrom": 1.4, "contact_atoms": 82, "contact_atoms_over_3.6_angstrom_from_the_semiconductors": 48, "structure_from_the_learned_potential": {"lattice_angstrom": [[7.707, 0.0, 0.0], [0.0, 11.561, 0.0], [1.933, 3.568, 40.518]], "species": ["Cu", "Cu", "Cu", "Cu", "Cu", "Cu", "Si", "Si", "Cu", "Cu", "Si", "Si", "Zr", "Zr", "Zr", "Zr", "Zr", "Cu", "Cu", "Zr", "P", "P", "P", "P", "P", "P", "Ga", "Ga", "Ga", "Ga", "Ga", "Ga", "P", "P", "P", "P", "P", "P", "Ga", "Ga", "Ga", "Ga", "Ga", "Ga", "P", "P", "P", "P", "P", "P", "Ga", "Ga", "Ga", "Ga", "Ga", "Ga", "P", "P", "P", "P", "P", "P", "Ga", "Ga", "Ga", "Ga", "Ga", "Ga", "P", "P", "P", "P", "P", "P", "Ga", "Ga", "Ga", "Ga", "Ga", "Ga", "P", "P", "P", "P", "P", "P", "Ga", "Ga", "Ga", "Ga", "Ga", "Ga", "P", "P", "P", "P", "P", "P", "Ga", "Ga", "Ga", "Ga", "Ga", "Ga", "P", "P", "P", "P", "P", "P", "Ga", "Ga", "Ga", "Ga", "Ga", "Ga", "P", "P", "P", "P", "P", "P", "Ga", "Ga", "Ga", "Ga", "Ga", "Ga", "Zr", "Zr", "P", "P", "P", "P", "P", "P", "Zr", "Zr", "Zr", "Zr", "Zr", "Zr", "Cu", "Cu", "Cu", "Cu", "Cu", "Cu", "Si", "Si", "Si", "Si", "Cu", "Cu", "Zr", "Zr", "Zr", "Zr", "Zr", "Zr", "Cu", "Cu", "Cu", "Cu", "Cu", "Cu", "Si", "Si", "Si", "Si", "Cu", "Cu", "Zr", "Zr", "Zr", "Zr", "Zr", "Zr", "Cu", "Cu", "Cu", "Cu", "Cu", "Cu", "Si", "Si", "Si", "Si", "Cu", "Cu", "Zr", "Zr", "Zr", "Zr", "Zr", "Zr"], "cartesian_positions_angstrom": [[3.855, 1.612, -17.296], [0.001, 1.613, -17.296], [7.699, 8.886, -16.565], [3.865, 8.886, -16.565], [3.851, 5.902, -16.51], [0.006, 5.903, -16.511], [3.862, 3.589, -15.886], [-0.004, 3.59, -15.885], [1.928, 7.345, -15.855], [5.782, 7.289, -15.819], [3.855, 11.25, -15.767], [-0.001, 11.25, -15.767], [5.782, 1.63, -14.995], [1.925, 1.62, -14.994], [5.784, 9.732, -14.53], [1.931, 9.737, -14.524], [1.927, 4.984, -14.407], [3.847, 7.452, -14.398], [0.008, 7.46, -14.396], [5.78, 4.894, -14.265], [0.059, 3.111, -13.677], [3.788, 3.111, -13.678], [5.779, 7.368, -13.111], [1.926, 7.368, -13.09], [5.782, 0.097, -12.858], [1.928, 0.093, -12.838], [7.699, 7.69, -11.6], [3.86, 7.686, -11.599], [7.7, 0.033, -11.55], [3.861, 0.032, -11.549], [4.494, 3.873, -11.457], [7.066, 3.879, -11.452], [-0.002, 9.619, -10.25], [3.859, 9.617, -10.25], [0.006, 5.783, -10.23], [3.85, 5.777, -10.231], [3.893, 1.967, -10.198], [7.671, 1.968, -10.2], [1.928, 2.001, -8.884], [5.783, 9.602, -8.87], [1.929, 9.615, -8.878], [1.929, 5.763, -8.849], [5.782, 5.803, -8.837], [5.783, 1.902, -8.792], [1.928, 0.017, -7.547], [1.928, 7.704, -7.501], [5.78, 3.862, -7.483], [5.781, 11.522, -7.486], [5.781, 7.705, -7.48], [1.928, 3.868, -7.47], [3.843, -0.002, -6.139], [3.861, 3.858, -6.118], [3.851, 7.708, -6.123], [0.014, -0.002, -6.14], [-0.006, 3.859, -6.118], [0.006, 7.707, -6.124], [3.854, 1.927, -4.769], [3.854, 5.781, -4.769], [3.854, 9.634, -4.769], [0.0, 1.927, -4.769], [0.0, 5.781, -4.769], [0.0, 9.634, -4.769], [5.781, 9.634, -3.406], [5.781, 1.927, -3.406], [5.781, 5.781, -3.406], [1.927, 9.634, -3.406], [1.927, 1.927, -3.406], [1.927, 5.781, -3.406], [5.781, 0.0, -2.044], [5.781, 3.854, -2.044], [5.781, 7.708, -2.044], [1.927, 0.0, -2.044], [1.927, 3.854, -2.044], [1.927, 7.708, -2.044], [0.0, 7.708, -0.681], [0.0, 0.0, -0.681], [0.0, 3.854, -0.681], [3.854, 7.708, -0.681], [3.854, 0.0, -0.681], [3.854, 3.854, -0.681], [0.0, 9.634, 0.681], [0.0, 1.927, 0.681], [0.0, 5.781, 0.681], [3.854, 9.634, 0.681], [3.854, 1.927, 0.681], [3.854, 5.781, 0.681], [1.927, 5.781, 2.044], [1.927, 9.634, 2.044], [1.927, 1.927, 2.044], [5.781, 5.781, 2.044], [5.781, 9.634, 2.044], [5.781, 1.927, 2.044], [1.927, 7.708, 3.406], [1.927, 0.0, 3.406], [1.927, 3.854, 3.406], [5.781, 7.708, 3.406], [5.781, 0.0, 3.406], [5.781, 3.854, 3.406], [3.854, 3.854, 4.769], [3.854, 7.708, 4.769], [3.854, 0.0, 4.769], [7.708, 3.854, 4.769], [7.708, 7.708, 4.769], [7.708, 0.0, 4.769], [3.851, 5.796, 6.11], [3.857, 9.643, 6.186], [3.852, 1.9, 6.13], [7.705, 5.796, 6.11], [7.711, 9.643, 6.186], [7.706, 1.9, 6.13], [5.778, 5.739, 7.438], [1.924, 5.739, 7.438], [1.926, 1.888, 7.466], [5.78, 1.888, 7.466], [1.933, 9.633, 7.553], [5.787, 9.633, 7.553], [5.774, 3.822, 8.779], [1.92, 3.822, 8.779], [5.784, 7.642, 8.901], [1.93, 7.642, 8.901], [1.929, 0.032, 9.02], [5.783, 0.031, 9.02], [3.844, 4.262, 10.087], [7.698, 4.261, 10.087], [3.854, 0.852, 10.3], [0.001, 0.852, 10.3], [3.855, 7.199, 10.363], [0.001, 7.198, 10.363], [5.775, 9.531, 10.852], [1.922, 9.531, 10.852], [3.855, 10.898, 12.234], [0.001, 10.898, 12.234], [5.784, 3.506, 12.294], [1.93, 3.506, 12.294], [5.785, 7.108, 12.341], [1.931, 7.108, 12.341], [0.004, 5.278, 12.631], [3.857, 5.278, 12.631], [3.856, 1.918, 13.043], [0.003, 1.918, 13.043], [0.004, 8.518, 13.357], [3.858, 8.518, 13.357], [5.785, 10.963, 13.573], [1.932, 10.963, 13.573], [5.786, 3.783, 14.576], [1.932, 3.782, 14.576], [5.785, 6.689, 14.633], [1.931, 6.69, 14.633], [5.784, 1.374, 15.08], [1.931, 1.374, 15.08], [5.784, 9.115, 15.276], [1.931, 9.115, 15.276], [0.005, 5.241, 15.312], [3.859, 5.241, 15.312], [0.005, 11.036, 15.762], [3.858, 11.036, 15.763], [3.858, 2.825, 16.474], [0.004, 2.825, 16.473], [3.859, 7.616, 16.566], [0.005, 7.616, 16.566], [5.786, 5.217, 16.857], [1.933, 5.217, 16.857], [5.786, 0.91, 17.546], [1.933, 0.91, 17.546], [5.787, 9.548, 17.631], [1.934, 9.548, 17.632], [5.785, 7.111, 18.435], [1.931, 7.111, 18.435], [5.785, 3.313, 18.382], [1.931, 3.313, 18.382], [3.86, 11.002, 18.394], [0.006, 11.002, 18.391], [3.86, 5.207, 19.012], [0.006, 5.207, 19.012], [3.859, 8.647, 19.688], [0.005, 8.648, 19.687], [3.86, 1.787, 19.652], [0.006, 1.786, 19.651], [5.79, 10.987, 19.976], [1.931, 10.987, 19.976], [5.789, 6.68, 20.814], [1.933, 6.68, 20.814], [5.789, 3.736, 20.785], [1.935, 3.736, 20.785], [5.788, 1.334, 21.558], [1.93, 1.334, 21.558], [5.788, 9.086, 21.595], [1.93, 9.086, 21.594], [3.861, 5.21, 21.623], [0.007, 5.215, 21.623], [3.861, 10.993, 22.109], [0.007, 10.996, 22.126], [3.86, 2.853, 22.847], [0.006, 2.861, 22.845], [3.861, 7.571, 22.852], [0.009, 7.575, 22.856]]}, "structure_relaxed_in_r2scan": {"lattice_angstrom": [[7.707, 0.0, 0.0], [0.0, 11.561, 0.0], [1.928, 3.564, 40.514]], "species": ["Cu", "Cu", "Cu", "Cu", "Cu", "Cu", "Si", "Si", "Cu", "Cu", "Si", "Si", "Zr", "Zr", "Zr", "Zr", "Zr", "Cu", "Cu", "Zr", "P", "P", "P", "P", "P", "P", "Ga", "Ga", "Ga", "Ga", "Ga", "Ga", "P", "P", "P", "P", "P", "P", "Ga", "Ga", "Ga", "Ga", "Ga", "Ga", "P", "P", "P", "P", "P", "P", "Ga", "Ga", "Ga", "Ga", "Ga", "Ga", "P", "P", "P", "P", "P", "P", "Ga", "Ga", "Ga", "Ga", "Ga", "Ga", "P", "P", "P", "P", "P", "P", "Ga", "Ga", "Ga", "Ga", "Ga", "Ga", "P", "P", "P", "P", "P", "P", "Ga", "Ga", "Ga", "Ga", "Ga", "Ga", "P", "P", "P", "P", "P", "P", "Ga", "Ga", "Ga", "Ga", "Ga", "Ga", "P", "P", "P", "P", "P", "P", "Ga", "Ga", "Ga", "Ga", "Ga", "Ga", "P", "P", "P", "P", "P", "P", "Ga", "Ga", "Ga", "Ga", "Ga", "Ga", "Zr", "Zr", "P", "P", "P", "P", "P", "P", "Zr", "Zr", "Zr", "Zr", "Zr", "Zr", "Cu", "Cu", "Cu", "Cu", "Cu", "Cu", "Si", "Si", "Si", "Si", "Cu", "Cu", "Zr", "Zr", "Zr", "Zr", "Zr", "Zr", "Cu", "Cu", "Cu", "Cu", "Cu", "Cu", "Si", "Si", "Si", "Si", "Cu", "Cu", "Zr", "Zr", "Zr", "Zr", "Zr", "Zr", "Cu", "Cu", "Cu", "Cu", "Cu", "Cu", "Si", "Si", "Si", "Si", "Cu", "Cu", "Zr", "Zr", "Zr", "Zr", "Zr", "Zr"], "cartesian_positions_angstrom": [[3.859, 1.62, -17.295], [0.001, 1.62, -17.295], [7.704, 8.877, -16.557], [3.864, 8.877, -16.557], [3.849, 5.892, -16.501], [0.012, 5.892, -16.5], [3.862, 3.583, -15.867], [-0.002, 3.582, -15.867], [1.93, 7.304, -15.841], [5.784, 7.258, -15.818], [3.856, 11.218, -15.778], [0.004, 11.218, -15.778], [5.784, 1.626, -15.019], [1.93, 1.61, -15.018], [5.784, 9.713, -14.529], [1.93, 9.721, -14.516], [1.93, 4.906, -14.352], [3.852, 7.454, -14.371], [0.008, 7.455, -14.371], [5.784, 4.845, -14.261], [0.062, 3.054, -13.68], [3.798, 3.054, -13.68], [5.784, 7.289, -13.139], [1.93, 7.285, -13.121], [5.784, 0.085, -12.852], [1.93, 0.08, -12.83], [7.697, 7.71, -11.648], [3.87, 7.709, -11.648], [7.701, 0.042, -11.549], [3.866, 0.042, -11.549], [4.508, 3.884, -11.493], [7.058, 3.884, -11.493], [-0.001, 9.624, -10.251], [3.859, 9.624, -10.251], [0.001, 5.792, -10.26], [3.857, 5.792, -10.26], [3.9, 1.98, -10.197], [7.665, 1.98, -10.197], [1.929, 2.006, -8.896], [5.782, 9.603, -8.878], [1.929, 9.613, -8.886], [1.929, 5.767, -8.889], [5.782, 5.817, -8.861], [5.782, 1.904, -8.792], [1.928, 0.021, -7.552], [1.928, 7.698, -7.512], [5.782, 3.873, -7.49], [5.782, 11.522, -7.482], [5.781, 7.712, -7.477], [1.928, 3.877, -7.481], [3.839, -0.003, -6.146], [3.861, 3.86, -6.131], [3.846, 7.706, -6.134], [0.016, -0.003, -6.146], [-0.005, 3.86, -6.13], [0.009, 7.706, -6.134], [3.854, 1.927, -4.769], [3.854, 5.781, -4.769], [3.854, 9.634, -4.769], [0.0, 1.927, -4.769], [0.0, 5.781, -4.769], [0.0, 9.634, -4.769], [5.781, 9.634, -3.406], [5.781, 1.927, -3.406], [5.781, 5.781, -3.406], [1.927, 9.634, -3.406], [1.927, 1.927, -3.406], [1.927, 5.781, -3.406], [5.781, 0.0, -2.044], [5.781, 3.854, -2.044], [5.781, 7.708, -2.044], [1.927, 0.0, -2.044], [1.927, 3.854, -2.044], [1.927, 7.708, -2.044], [0.0, 7.708, -0.681], [0.0, 0.0, -0.681], [0.0, 3.854, -0.681], [3.854, 7.708, -0.681], [3.854, 0.0, -0.681], [3.854, 3.854, -0.681], [0.0, 9.634, 0.681], [0.0, 1.927, 0.681], [0.0, 5.781, 0.681], [3.854, 9.634, 0.681], [3.854, 1.927, 0.681], [3.854, 5.781, 0.681], [1.927, 5.781, 2.044], [1.927, 9.634, 2.044], [1.927, 1.927, 2.044], [5.781, 5.781, 2.044], [5.781, 9.634, 2.044], [5.781, 1.927, 2.044], [1.927, 7.708, 3.406], [1.927, 0.0, 3.406], [1.927, 3.854, 3.406], [5.781, 7.708, 3.406], [5.781, 0.0, 3.406], [5.781, 3.854, 3.406], [3.854, 3.854, 4.769], [3.854, 7.708, 4.769], [3.854, 0.0, 4.769], [7.708, 3.854, 4.769], [7.708, 7.708, 4.769], [7.708, 0.0, 4.769], [3.854, 5.8, 6.095], [3.855, 9.646, 6.171], [3.854, 1.909, 6.143], [7.708, 5.8, 6.095], [7.708, 9.646, 6.171], [7.708, 1.909, 6.143], [5.781, 5.761, 7.427], [1.927, 5.761, 7.427], [1.928, 1.913, 7.504], [5.781, 1.913, 7.504], [1.928, 9.658, 7.552], [5.782, 9.658, 7.552], [5.781, 3.876, 8.798], [1.927, 3.876, 8.798], [5.783, 7.664, 8.871], [1.929, 7.664, 8.872], [1.928, 0.028, 9.025], [5.782, 0.028, 9.025], [3.854, 4.409, 10.07], [7.708, 4.409, 10.07], [3.856, 0.841, 10.313], [0.002, 0.841, 10.313], [3.856, 7.278, 10.347], [0.002, 7.277, 10.347], [5.783, 9.498, 10.897], [1.929, 9.498, 10.897], [3.857, 10.867, 12.282], [0.003, 10.867, 12.283], [5.785, 3.468, 12.322], [1.931, 3.468, 12.322], [5.784, 7.046, 12.308], [1.93, 7.046, 12.308], [0.004, 5.207, 12.702], [3.858, 5.207, 12.702], [3.858, 1.877, 13.064], [0.004, 1.877, 13.064], [0.004, 8.463, 13.359], [3.857, 8.463, 13.359], [5.784, 10.902, 13.626], [1.931, 10.902, 13.626], [5.785, 3.742, 14.598], [1.931, 3.742, 14.598], [5.784, 6.647, 14.63], [1.93, 6.647, 14.63], [5.785, 1.332, 15.122], [1.931, 1.332, 15.122], [5.784, 9.049, 15.292], [1.931, 9.049, 15.292], [0.004, 5.21, 15.353], [3.858, 5.21, 15.353], [0.004, 10.968, 15.803], [3.858, 10.967, 15.804], [3.858, 2.788, 16.494], [0.004, 2.788, 16.494], [3.858, 7.588, 16.593], [0.004, 7.588, 16.593], [5.784, 5.169, 16.878], [1.931, 5.169, 16.878], [5.784, 0.871, 17.574], [1.932, 0.871, 17.574], [5.785, 9.524, 17.645], [1.932, 9.524, 17.645], [5.785, 7.08, 18.445], [1.931, 7.08, 18.445], [5.785, 3.271, 18.408], [1.931, 3.271, 18.408], [3.858, 10.976, 18.418], [0.004, 10.976, 18.415], [3.858, 5.18, 19.037], [0.004, 5.18, 19.036], [3.858, 8.619, 19.71], [0.004, 8.62, 19.709], [3.858, 1.76, 19.675], [0.004, 1.758, 19.675], [5.787, 10.961, 19.984], [1.929, 10.961, 19.984], [5.786, 6.672, 20.825], [1.93, 6.672, 20.825], [5.786, 3.717, 20.797], [1.931, 3.717, 20.797], [5.787, 1.319, 21.58], [1.93, 1.319, 21.58], [5.786, 9.069, 21.6], [1.931, 9.069, 21.6], [3.858, 5.217, 21.648], [0.005, 5.222, 21.646], [3.858, 10.973, 22.106], [0.004, 10.972, 22.117], [3.858, 2.856, 22.851], [0.004, 2.864, 22.851], [3.858, 7.584, 22.883], [0.004, 7.586, 22.888]]}}, {"contact_face": "(11-20)", "contact_strains_percent": [5.4, -3.4], "area_angstrom2": 89.1, "formula": "Cu28Ga48P54Si12Zr26", "electron_barrier_eV": 1.01, "hole_barrier_eV": 1.22, "interface_energy_J_per_m2": 0.12, "rough_electron_barriers_at_the_semiconductors_upper_and_lower_faces_from_the_field_in_its_middle_eV": [1.12, 0.91], "depth_of_the_deepest_atom_whose_bonding_differs_from_the_bulks_angstrom": 4.1, "k_mesh": [4, 2, 1], "largest_force_eV_per_angstrom": 0.078, "relaxation_settled": true, "thickest_mixed_layer_angstrom": 2.5, "contact_atoms": 66, "contact_atoms_over_3.6_angstrom_from_the_semiconductors": 34, "structure_from_the_learned_potential": {"lattice_angstrom": [[0.0, 7.707, 0.0], [-11.561, 0.0, 0.0], [-2.995, 3.848, 35.318]], "species": ["Cu", "Cu", "Cu", "Cu", "Si", "Si", "Si", "Cu", "Cu", "Si", "Zr", "Zr", "Zr", "Zr", "Cu", "Cu", "Zr", "Zr", "P", "P", "Cu", "Cu", "P", "P", "P", "P", "Zr", "Zr", "Ga", "Ga", "Ga", "Ga", "Ga", "Ga", "P", "P", "P", "P", "P", "P", "Ga", "Ga", "Ga", "Ga", "Ga", "Ga", "P", "P", "P", "P", "P", "P", "Ga", "Ga", "Ga", "Ga", "Ga", "Ga", "P", "P", "P", "P", "P", "P", "Ga", "Ga", "Ga", "Ga", "Ga", "Ga", "P", "P", "P", "P", "P", "P", "Ga", "Ga", "Ga", "Ga", "Ga", "Ga", "P", "P", "P", "P", "P", "P", "Ga", "Ga", "Ga", "Ga", "Ga", "Ga", "P", "P", "P", "P", "P", "P", "Ga", "Ga", "Ga", "Ga", "Ga", "Ga", "P", "P", "P", "P", "P", "P", "Ga", "Ga", "Ga", "Ga", "Ga", "Ga", "P", "P", "P", "P", "P", "P", "Zr", "Zr", "Zr", "Zr", "Zr", "Zr", "Cu", "Cu", "Cu", "Cu", "Cu", "Cu", "Si", "Si", "Si", "Si", "Cu", "Cu", "Zr", "Zr", "Zr", "Zr", "Zr", "Zr", "Cu", "Cu", "Cu", "Cu", "Cu", "Cu", "Si", "Si", "Si", "Si", "Cu", "Cu", "Zr", "Zr", "Zr", "Zr", "Zr", "Zr", "Cu", "Cu"], "cartesian_positions_angstrom": [[-8.263, -0.003, -14.528], [-5.306, 3.85, -14.517], [-5.334, -0.003, -14.512], [-8.33, 3.85, -14.494], [-10.663, 3.85, -13.873], [-10.552, -0.004, -13.844], [-2.919, 3.85, -13.812], [-6.877, 5.747, -13.802], [-6.876, 1.95, -13.804], [-3.013, -0.003, -13.769], [-0.981, 5.834, -13.078], [-0.982, 1.867, -13.079], [-4.455, 5.678, -12.422], [-4.458, 2.025, -12.419], [-6.732, -0.005, -12.376], [-6.916, 3.849, -12.286], [-9.314, 2.003, -12.228], [-9.313, 5.697, -12.227], [-11.224, 3.852, -11.666], [-11.027, -0.001, -11.627], [-2.169, 3.853, -11.574], [-2.458, -0.0, -11.53], [-6.82, 1.89, -11.185], [-6.82, 5.806, -11.186], [-2.704, 1.922, -10.48], [-2.7, 5.783, -10.482], [-8.453, 7.704, -9.958], [-3.712, 3.855, -9.222], [-10.212, 5.66, -9.078], [-10.218, 2.035, -9.082], [-6.595, 1.827, -8.779], [-6.592, 5.875, -8.78], [-1.143, 5.822, -8.696], [-1.147, 1.874, -8.694], [-5.907, 3.851, -7.684], [-5.736, 7.705, -7.552], [-9.643, -0.002, -7.566], [-9.685, 3.849, -7.589], [-1.895, 3.85, -7.432], [-1.854, -0.006, -7.456], [-7.834, 3.854, -6.127], [-7.715, -0.0, -6.154], [-3.888, 3.854, -6.099], [-3.798, 0.001, -6.148], [0.112, 3.855, -6.074], [0.034, 0.0, -6.118], [-7.708, 5.781, -4.769], [-7.708, 1.927, -4.769], [-3.854, 5.781, -4.769], [-3.854, 1.927, -4.769], [0.0, 5.781, -4.769], [0.0, 1.927, -4.769], [-5.781, 1.927, -3.406], [-5.781, 5.781, -3.406], [-1.927, 1.927, -3.406], [-1.927, 5.781, -3.406], [-9.634, 1.927, -3.406], [-9.634, 5.781, -3.406], [-5.781, 3.854, -2.044], [-5.781, 0.0, -2.044], [-1.927, 3.854, -2.044], [-1.927, 0.0, -2.044], [-9.634, 3.854, -2.044], [-9.634, 0.0, -2.044], [-3.854, 0.0, -0.681], [-3.854, 3.854, -0.681], [0.0, 0.0, -0.681], [0.0, 3.854, -0.681], [-7.708, 0.0, -0.681], [-7.708, 3.854, -0.681], [-3.854, 1.927, 0.681], [-3.854, 5.781, 0.681], [0.0, 1.927, 0.681], [0.0, 5.781, 0.681], [-7.708, 1.927, 0.681], [-7.708, 5.781, 0.681], [-1.927, 5.781, 2.044], [-1.927, 1.927, 2.044], [-9.634, 5.781, 2.044], [-9.634, 1.927, 2.044], [-5.781, 5.781, 2.044], [-5.781, 1.927, 2.044], [-1.927, 0.0, 3.406], [-1.927, 3.854, 3.406], [-9.634, 0.0, 3.406], [-9.634, 3.854, 3.406], [-5.781, 0.0, 3.406], [-5.781, 3.854, 3.406], [0.0, 3.854, 4.769], [0.0, 0.0, 4.769], [-7.708, 3.854, 4.769], [-7.708, 0.0, 4.769], [-3.854, 3.854, 4.769], [-3.854, 0.0, 4.769], [-0.029, 5.78, 6.145], [-0.058, 1.926, 6.124], [-7.681, 5.78, 6.136], [-7.662, 1.926, 6.122], [-3.843, 5.78, 6.17], [-3.856, 1.926, 6.102], [-9.64, 1.929, 7.374], [-9.631, 5.782, 7.448], [-5.715, 1.927, 7.506], [-2.001, 1.928, 7.515], [-5.774, 5.781, 7.547], [-1.924, 5.781, 7.576], [-9.629, 3.843, 8.766], [-9.629, 0.014, 8.765], [-5.743, 3.843, 8.917], [-5.743, 0.01, 8.916], [-1.97, 3.83, 8.948], [-1.97, 0.024, 8.947], [-7.732, 0.686, 9.968], [-7.732, 3.172, 9.968], [-11.514, 3.18, 9.978], [-11.515, 0.677, 9.978], [-3.877, 3.835, 10.409], [-3.877, 0.009, 10.408], [-3.969, 5.775, 11.974], [-3.968, 1.921, 12.004], [-7.945, 7.675, 12.262], [-7.944, 3.866, 12.267], [-0.055, 7.671, 12.28], [-0.057, 3.871, 12.282], [-9.793, 1.917, 12.691], [-9.776, 5.771, 12.717], [-6.397, 1.916, 13.24], [-6.377, 5.772, 13.245], [-1.6, 5.771, 13.269], [-1.589, 1.917, 13.278], [-3.985, 7.695, 13.622], [-3.984, 3.845, 13.622], [-8.3, 7.699, 14.579], [-11.227, 7.697, 14.585], [-8.302, 3.845, 14.583], [-11.226, 3.846, 14.588], [-5.886, 3.842, 15.161], [-5.885, 7.7, 15.165], [-2.092, 3.844, 15.179], [-2.096, 7.696, 15.181], [-9.768, 1.915, 15.281], [-9.767, 5.772, 15.302], [-3.991, 1.916, 15.844], [-3.991, 5.768, 15.848], [-0.6, 5.771, 16.506], [-0.599, 1.912, 16.503], [-7.376, 5.77, 16.501], [-7.377, 1.916, 16.499], [-9.766, 7.702, 16.84], [-9.766, 3.84, 16.837], [-5.447, 7.699, 17.591], [-5.454, 3.843, 17.582], [-2.527, 7.698, 17.597], [-2.521, 3.843, 17.589], [-0.118, 7.698, 18.408], [-0.113, 3.843, 18.396], [-7.86, 7.698, 18.4], [-7.87, 3.843, 18.402], [-3.985, 5.761, 18.435], [-3.985, 1.927, 18.433], [-9.767, 5.772, 18.951], [-9.767, 1.915, 18.953], [-6.342, 5.759, 19.665], [-6.341, 1.925, 19.666], [-1.626, 5.763, 19.657], [-1.627, 1.922, 19.657], [-4.01, 7.699, 19.996], [-4.004, 3.844, 20.038]]}, "structure_relaxed_in_r2scan": {"lattice_angstrom": [[0.0, 7.707, 0.0], [-11.561, 0.0, 0.0], [-2.981, 3.85, 35.304]], "species": ["Cu", "Cu", "Cu", "Cu", "Si", "Si", "Si", "Cu", "Cu", "Si", "Zr", "Zr", "Zr", "Zr", "Cu", "Cu", "Zr", "Zr", "P", "P", "Cu", "Cu", "P", "P", "P", "P", "Zr", "Zr", "Ga", "Ga", "Ga", "Ga", "Ga", "Ga", "P", "P", "P", "P", "P", "P", "Ga", "Ga", "Ga", "Ga", "Ga", "Ga", "P", "P", "P", "P", "P", "P", "Ga", "Ga", "Ga", "Ga", "Ga", "Ga", "P", "P", "P", "P", "P", "P", "Ga", "Ga", "Ga", "Ga", "Ga", "Ga", "P", "P", "P", "P", "P", "P", "Ga", "Ga", "Ga", "Ga", "Ga", "Ga", "P", "P", "P", "P", "P", "P", "Ga", "Ga", "Ga", "Ga", "Ga", "Ga", "P", "P", "P", "P", "P", "P", "Ga", "Ga", "Ga", "Ga", "Ga", "Ga", "P", "P", "P", "P", "P", "P", "Ga", "Ga", "Ga", "Ga", "Ga", "Ga", "P", "P", "P", "P", "P", "P", "Zr", "Zr", "Zr", "Zr", "Zr", "Zr", "Cu", "Cu", "Cu", "Cu", "Cu", "Cu", "Si", "Si", "Si", "Si", "Cu", "Cu", "Zr", "Zr", "Zr", "Zr", "Zr", "Zr", "Cu", "Cu", "Cu", "Cu", "Cu", "Cu", "Si", "Si", "Si", "Si", "Cu", "Cu", "Zr", "Zr", "Zr", "Zr", "Zr", "Zr", "Cu", "Cu"], "cartesian_positions_angstrom": [[-8.275, -0.002, -14.524], [-5.302, 3.851, -14.528], [-5.306, -0.002, -14.542], [-8.297, 3.851, -14.512], [-10.604, 3.852, -13.891], [-10.584, -0.002, -13.871], [-2.945, 3.852, -13.812], [-6.842, 5.756, -13.802], [-6.842, 1.947, -13.801], [-3.001, -0.002, -13.772], [-0.96, 5.798, -13.183], [-0.96, 1.905, -13.183], [-4.405, 5.736, -12.424], [-4.406, 1.968, -12.424], [-6.707, -0.002, -12.4], [-6.904, 3.852, -12.271], [-9.331, 1.966, -12.251], [-9.331, 5.737, -12.251], [-11.216, 3.852, -11.706], [-11.146, -0.002, -11.672], [-2.118, 3.852, -11.584], [-2.212, -0.002, -11.53], [-6.79, 1.89, -11.227], [-6.79, 5.814, -11.226], [-2.686, 1.931, -10.483], [-2.686, 5.773, -10.483], [-8.405, 7.706, -10.007], [-3.735, 3.852, -9.254], [-10.14, 5.686, -9.048], [-10.14, 2.019, -9.048], [-6.697, 1.847, -8.743], [-6.697, 5.858, -8.743], [-1.103, 5.836, -8.701], [-1.104, 1.869, -8.701], [-5.891, 3.853, -7.683], [-5.742, 7.707, -7.545], [-9.656, -0.001, -7.562], [-9.69, 3.853, -7.577], [-1.895, 3.853, -7.471], [-1.86, -0.001, -7.449], [-7.821, 3.854, -6.14], [-7.711, 0.0, -6.169], [-3.884, 3.854, -6.116], [-3.817, -0.0, -6.165], [0.094, 3.854, -6.078], [0.032, -0.0, -6.118], [-7.708, 5.781, -4.769], [-7.708, 1.927, -4.769], [-3.854, 5.781, -4.769], [-3.854, 1.927, -4.769], [0.0, 5.781, -4.769], [0.0, 1.927, -4.769], [-5.781, 1.927, -3.406], [-5.781, 5.781, -3.406], [-1.927, 1.927, -3.406], [-1.927, 5.781, -3.406], [-9.634, 1.927, -3.406], [-9.634, 5.781, -3.406], [-5.781, 3.854, -2.044], [-5.781, 0.0, -2.044], [-1.927, 3.854, -2.044], [-1.927, 0.0, -2.044], [-9.634, 3.854, -2.044], [-9.634, 0.0, -2.044], [-3.854, 0.0, -0.681], [-3.854, 3.854, -0.681], [0.0, 0.0, -0.681], [0.0, 3.854, -0.681], [-7.708, 0.0, -0.681], [-7.708, 3.854, -0.681], [-3.854, 1.927, 0.681], [-3.854, 5.781, 0.681], [0.0, 1.927, 0.681], [0.0, 5.781, 0.681], [-7.708, 1.927, 0.681], [-7.708, 5.781, 0.681], [-1.927, 5.781, 2.044], [-1.927, 1.927, 2.044], [-9.634, 5.781, 2.044], [-9.634, 1.927, 2.044], [-5.781, 5.781, 2.044], [-5.781, 1.927, 2.044], [-1.927, 0.0, 3.406], [-1.927, 3.854, 3.406], [-9.634, 0.0, 3.406], [-9.634, 3.854, 3.406], [-5.781, 0.0, 3.406], [-5.781, 3.854, 3.406], [0.0, 3.854, 4.769], [0.0, 0.0, 4.769], [-7.708, 3.854, 4.769], [-7.708, 0.0, 4.769], [-3.854, 3.854, 4.769], [-3.854, 0.0, 4.769], [-0.026, 5.78, 6.149], [-0.059, 1.927, 6.127], [-7.692, 5.78, 6.142], [-7.669, 1.927, 6.126], [-3.855, 5.78, 6.169], [-3.863, 1.927, 6.097], [-9.647, 1.927, 7.399], [-9.637, 5.78, 7.474], [-5.72, 1.926, 7.513], [-2.012, 1.926, 7.517], [-5.785, 5.78, 7.556], [-1.934, 5.78, 7.574], [-9.642, 3.843, 8.793], [-9.642, 0.01, 8.792], [-5.76, 3.838, 8.923], [-5.759, 0.014, 8.922], [-1.975, 3.83, 8.941], [-1.975, 0.023, 8.941], [-7.745, 0.675, 10.007], [-7.745, 3.176, 10.008], [-11.534, 3.181, 10.014], [-11.534, 0.67, 10.013], [-3.883, 3.831, 10.413], [-3.883, 0.018, 10.412], [-3.956, 5.778, 11.975], [-3.953, 1.924, 12.002], [-7.923, 7.673, 12.28], [-7.924, 3.878, 12.282], [-0.028, 7.672, 12.292], [-0.028, 3.879, 12.294], [-9.769, 1.922, 12.735], [-9.755, 5.775, 12.753], [-6.407, 1.921, 13.231], [-6.374, 5.776, 13.227], [-1.57, 5.776, 13.248], [-1.547, 1.921, 13.273], [-3.97, 7.701, 13.628], [-3.97, 3.85, 13.628], [-8.301, 7.701, 14.59], [-11.2, 7.701, 14.593], [-8.302, 3.848, 14.592], [-11.198, 3.849, 14.595], [-5.866, 3.846, 15.149], [-5.865, 7.703, 15.15], [-2.081, 3.849, 15.166], [-2.083, 7.701, 15.168], [-9.756, 1.92, 15.294], [-9.756, 5.776, 15.302], [-3.976, 1.922, 15.847], [-3.978, 5.774, 15.851], [-0.59, 5.777, 16.481], [-0.59, 1.919, 16.485], [-7.358, 5.776, 16.473], [-7.356, 1.92, 16.478], [-9.756, 7.702, 16.825], [-9.753, 3.847, 16.823], [-5.43, 7.702, 17.569], [-5.433, 3.848, 17.567], [-2.519, 7.702, 17.579], [-2.517, 3.847, 17.572], [-0.102, 7.701, 18.379], [-0.099, 3.849, 18.367], [-7.848, 7.701, 18.376], [-7.852, 3.848, 18.374], [-3.972, 5.771, 18.422], [-3.973, 1.925, 18.421], [-9.759, 5.776, 18.925], [-9.76, 1.919, 18.924], [-6.342, 5.769, 19.641], [-6.344, 1.926, 19.641], [-1.592, 5.765, 19.63], [-1.591, 1.93, 19.63], [-3.99, 7.702, 19.958], [-3.995, 3.848, 19.971]]}}], "notes_on_the_results": {"notes": ["in cells 1 and 2 the two interfaces together are rich in the semiconductor's anions, as the search could choose among a face's endings and add atoms; a real contact with fewer to draw on could have another barrier", "in 1 of its 2 cells the two crystals have mixed, so the interface isn't abrupt: the barrier there is that of the mixed layer found, and not of the contact's own crystal and face, and the interface energy includes the heat of that reaction, as far as this thin cell and short search let it go", "the search could add or remove atoms at the chemical potentials given, as if from a reservoir, and the interface energy includes what that gained; had the two crystals been their only source, with pure elements left over, the same cells would give 1.01 J/m², or less if those elements reacted in turn"]}, "run_times": ["structure search with the learned potential PET-MAD, 2 runs (168 to 196 atoms): 929 to 1,130 s each on 16 vCPUs (AMD EPYC).", "r²SCAN relaxation in our DFT code, 2 runs (168 to 196 atoms): 231 to 329 s each on 16 vCPUs (AMD EPYC).", "r²SCAN single point in our DFT code (196 atoms): 2,702 s on 16 vCPUs (Intel Xeon).", "r²SCAN single point in our DFT code (168 atoms): 425 s on 16 vCPUs (Intel Xeon)."]}